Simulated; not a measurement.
{"formula": "Ag6W3O8(TeO3)4", "space_group": "C2/c", "property": "point defect", "of": {"defect": "Gd on Ag's site", "site": ["Ag", "8f", 0.1062, 0.15, 0.7025]}, "method": {"name": "HSE06 supercell at one k-point, with the atoms held where r²SCAN left them after a search in PBEsol, and corrected for its size, with the 4f electrons of Gd held in the core, as many as Gd³⁺ has", "program": "VASP 6.6.1, with our DFT code for the band gap and the permittivities, and pydefect 0.10.1 for the correction", "known_error": "This sort of defect wasn't checked systematically, but donors' levels deeper than 0.1 eV were 0.3 eV from measured ones on average, and anion vacancies' 0.5 eV; any level at which the 4f shell of Gd gains or loses an electron is missing, and so is any charge that needs one."}, "notes": ["Only the nearest neighbours are listed, so longer bonds may be left out.", "In such a compound of W, HSE06's gap may be too wide as well as too narrow, and the levels' depths err with it.", "The remaining notes are on the crystal's structure and ground state.", "r²SCAN puts Cu's and Ag's filled d levels too high, so such a compound's gap is typically 0.8 to 1.5 eV too narrow, and can close.", "With spin–orbit coupling a gap in r²SCAN is usually too narrow, so it needn't be nearer the real one than the gap without."], "caution": "Some of these results are doubtful; see the notes after them.", "structure": {"cell": {"a": 29.822, "b": 6.733, "c": 9.532, "beta": 91.77}, "sites": [["Ag", "8f", 0.0289, 0.1014, 0.4054], ["Ag", "8f", 0.1062, 0.15, 0.7025], ["Ag", "8f", 0.1846, 0.1819, 0.9814], ["W", "4e", 0, 0.5645, 0.25], ["W", "8f", 0.1648, 0.3074, 0.344], ["Te", "8f", 0.08, 0.3584, 0.037], ["Te", "8f", 0.2293, 0.3687, 0.6455], ["O", "8f", 0.0296, 0.3053, 0.1482], ["O", "8f", 0.0329, 0.2726, 0.6518], ["O", "8f", 0.0463, 0.4968, 0.8893], ["O", "8f", 0.0828, 0.1156, 0.9465], ["O", "8f", 0.1248, 0.1861, 0.2304], ["O", "8f", 0.1473, 0.4392, 0.8369], ["O", "8f", 0.1499, 0.2374, 0.5163], ["O", "8f", 0.2075, 0.367, 0.1743], ["O", "8f", 0.2091, 0.0567, 0.336], ["O", "8f", 0.2278, 0.4119, 0.4474]], "relaxed_in": "r²SCAN", "starting_structure": "a measured one from the Crystallography Open Database"}, "values": {"host_band_gap_eV": 3.89, "stable_charges": [2, 0], "further_charges_may_be_stable": true, "transition_levels": [{"charges": "+2/0", "above_valence_band_eV": 2.77, "below_conduction_band_eV": 1.12}]}, "ground_state": {"method": "r²SCAN", "program": "our DFT code", "energy_above_hull_meV_per_atom": 10, "magnetic_order": "none"}, "notes_on_the_results": {"notes": ["Charges from +2 to 0 were calculated, in a supercell of 132 atoms whose images lie 11.7 Å apart. There, at one mean-value k-point, away from Γ, VASP relaxed 13 defect structures with PBEsol, and then, with r²SCAN, the best at each charge that the defect held. A relaxation stops, often at its first step in the second functional, once it is predicted to gain under 4 meV more in the first or 8 meV in the second, and that gain is counted. One that runs out of steps may have up to 50 meV left. The size correction (after Kumagai and Oba) uses a static permittivity of 17 to 28 by axis. Of three sites it is on the one that is lowest at a charge of +2, by 0.52 and 0.77 eV in PBEsol. Its other charges were started only there, and on another site its levels may differ.", "VASP then ran HSE06 on four of the defect's structures and on the perfect cell, with the atoms held. Those are the states that were stable in r²SCAN or might become so, and the hybrid hasn't tested any other charge. The valence-band top is the perfect cell's highest level, moved by r²SCAN's step from its k-point to the true top, and the gap of 3.9 eV is HSE06's by our DFT code. These values leave out spin–orbit coupling, which narrows the ground state's gap by 0.11 eV.", "As the Fermi level rises through the gap, the defect's charge goes from +2 to 0. (+2/0) lies 2.77 eV above the valence-band top and 1.12 eV below the conduction-band bottom. It takes more than one electron at once (negative U), and there the charge +1 lies 0.37 eV higher. No negative state was found to be stable in the gap.", "Counting from the valence-band top, the study from r²SCAN's energies, in the same gap, has (+2/0) at 2.70 eV. Not all of that study's levels are settled.", "At a charge of +2, it has 6 O at 2.23 to 2.52 Å, where Ag had 5 O at 2.31 to 2.61 Å. At a charge of 0, it has 6 O at 2.20 to 2.54 Å, where Ag had 5 O at 2.31 to 2.61 Å, and 2 Ag atoms have moved 0.7 to 0.8 Å off their sites.", "The 4f electrons of Gd are held in the core, so any band edge, level or trapping that they would bring is left out. No run was made at a negative charge, since the search stops where PBEsol shows no level of the defect's own for more electrons, so such a state isn't ruled out.", "The remaining notes are on the crystal's structure and ground state.", "The ground state's band edges weren't searched for again with spin–orbit coupling, so its gap with that may be too wide."]}, "run_times": {"this_property": ["Our DFT code, r²SCAN single point (66 atoms, 15 k-points): 19 s on 16 vCPUs (AMD EPYC).", "Our DFT code, HSE06 single point with band energies (66 atoms, 6 k-points, bands at 5 k-points): 8.6 min on 32 vCPUs (AMD EPYC).", "Our DFT code, r²SCAN single point with band energies (66 atoms, 25 k-points, bands at 4 k-points): 22 s on 16 vCPUs (AMD EPYC).", "Our DFT code, r²SCAN DFPT Γ-point phonons, permittivity and Born charges with their ground state (66 atoms, 25 k-points, further k-points of its own for the field's response): 34 min on 16 vCPUs (AMD EPYC).", "pydefect, finite-size charge corrections, 21 runs: 2 to 8 s each on 4 vCPUs, summing to 68 s.", "Its runs, timed or not, include those on the perfect crystal, and the semilocal search for the defect's structures."]}}